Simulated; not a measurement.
{"formula": "Rb2SrThS4", "space_group": "P2/m", "property": "point defect", "of": {"defect": "Ba on Rb's site", "site": ["Rb", "1e", 0.5, 0.5, 0]}, "method": {"name": "r²SCAN+rVV10 supercell at one k-point, searched from several starting structures in PBEsol, corrected for its size, and set against HSE06's band edges", "program": "VASP 6.6.1, with our DFT code for the band edges and the permittivity, and pydefect 0.10.1 for the correction"}, "notes": ["Charges from +1 to −1 were calculated, in a supercell of 48 atoms whose images lie 11.3 Å apart. There, at one mean-value k-point, away from Γ, VASP relaxed twelve defect structures with PBEsol, and then, with r²SCAN+rVV10, the best at each charge that the defect held. A relaxation stops, often at its first step in the second functional, once it is predicted to gain under 4 meV more in the first or 8 meV in the second, and that gain is counted. One that runs out of steps may have up to 50 meV left. The size correction (after Kumagai and Oba) uses a static permittivity of 7.2 to 12.3 by axis. Of two sites it is on the one that is lowest at a charge of +1, by 0.69 eV in PBEsol. Its other charges were started only there, and on another site its levels may differ.", "The remaining notes are on the crystal's structure and ground state.", "The gap in r²SCAN+rVV10 is typically 20 to 30% too narrow, by our tests."], "caution": "Some of these results are doubtful; see the notes after them.", "values": {"host_band_gap_eV": 3.2, "stable_charges": [1, 0], "further_charges_may_be_stable": true, "transition_levels": [{"charges": "+1/0", "above_valence_band_eV": 2.91, "below_conduction_band_eV": 0.3, "kind": "electron localised at the defect"}], "formation_energy_with_fermi_level_at_valence_band_top_eV": {"+1": -2.64, "0": 0.26}, "formation_energy_with_fermi_level_in_mid_gap_eV": -1.04, "growth_for_these_energies": {"favours_the_defect": "most", "chemical_potentials_from_elements_at_0_K_eV": {"Ba": -1.11, "Rb": 0.0}, "in_equilibrium_with": ["solid Rb₂ThS₃ from Alexandria", "solid BaS from the Materials Project", "solid ThS from the Materials Project"]}, "unpaired_electrons": {"+1": 0, "0": 1}, "capture_of_a_carrier": {"charge_before": 0, "captures": "hole", "zero_phonon_line_eV": 2.91, "relaxation_energy_eV": 0.38, "mean_phonon_energy_meV": 28, "huang_rhys_factor": 13.8, "classical_barrier_to_nonradiative_capture_eV": 4.16, "emission_peak_if_radiative_eV": 2.52, "emission_width_at_300_K_eV": 0.35}}, "structure": {"cell": {"a": 7.405, "b": 4.277, "c": 7.987, "beta": 107.87}, "sites": [["Rb", "1a", 0, 0, 0], ["Rb", "1e", 0.5, 0.5, 0], ["Sr", "1f", 0, 0.5, 0.5], ["Th", "1g", 0.5, 0, 0.5], ["S", "2m", 0.2556, 0, 0.701], ["S", "2n", 0.2831, 0.5, 0.3007]], "relaxed_in": "r²SCAN+rVV10", "starting_structure": "a calculated one from the Alexandria database"}, "ground_state": {"method": "r²SCAN+rVV10", "program": "our DFT code", "energy_above_hull_meV_per_atom": 1, "magnetic_order": "none"}, "notes_on_the_results": {"notes": ["Aligned by the mean electrostatic potential, HSE06's valence-band top lies 0.37 eV below r²SCAN+rVV10's, and its conduction-band bottom 0.17 eV above r²SCAN+rVV10's, whose gap is 2.66 eV with the supercell's settings. These values leave out spin–orbit coupling, which hardly changes the ground state's gap. Unless it is said below, a deep level stays put while those edges move, so its depth changes by that edge's shift.", "At the level (+1/0) the electron is localised on a pair of Th that were 4.30 Å apart. Its energy is taken from the orbital that it fills, in the distorted cell with that orbital empty, since r²SCAN would spread it out, and moves with the conduction-band bottom from r²SCAN to HSE06. It isn't known whether the defect can turn negative, since no starting structure put a second electron into the first one's distortion.", "At a charge of +1, it has 6 S at 3.20 Å, where Rb had 6 S at 3.27 to 3.30 Å. At a charge of 0 the defect has the localised electron. It is shared by two Th, which close from 4.30 to 4.14 Å and hold 35% and 32% of its orbital.", "These energies put the crystal 1 meV per atom above its competing phases of other formulas, which is within the functional's error, so it is taken as level with them, which narrows the chemical potentials' range or fixes them.", "At a charge of 0 the defect can capture a hole from the valence-band top, which frees 2.91 eV. The atoms then move, by 2.3 amu^½ Å in mass-weighted distance, and give 0.38 eV to phonons, so the emission peaks at 2.52 eV. Of that relaxation, 0.21 eV is the correction for the cell's size, mostly for the ions' polarisation beyond it. The motion and its forces are only those within the cell. By the forces that set off that motion, the phonons' mean energy is 28 meV, and so the Huang–Rhys factor is 14. That makes the band 0.24 eV wide at half its height in the cold, and 0.35 eV at 300 K. The two states' parabolas cross 4.2 eV up, which is the classical barrier to capture without light. Any error in HSE06's gap passes into these energies. Stiff modes rule the phonons' mean energy, so the Huang–Rhys factor is a lower bound. The hole is taken from its band's edge, though by this method it first traps itself in this crystal, by 0.19 eV, which would lower the zero-phonon line by as much. In our tests in GaN, this method's emission peaks were 0.15 to 0.9 eV too low.", "Much of the conduction-band bottom lies on Th, whose 5f levels r²SCAN+rVV10 misplaces, so the defect's levels are less sure than usual. At a charge of −1 the extra electrons spread widely from each of the search's usual starting structures that settled in PBEsol, whose conduction band lies too low. So four distorted starting structures were relaxed again at a k-point where that band lies 0.15 eV higher. None gave a settled structure with those electrons localised in the gap. A DX centre isn't ruled out.", "With the Fermi level less than 2.64 eV above the valence-band top its energy is below zero, so it would form until it had pushed the Fermi level back.", "Only the nearest neighbours are listed, so longer bonds may be left out. HSE06 often makes so wide a gap too narrow, by a few tenths of an eV or, in the widest, by over 2 eV, so levels may lie further from one edge or both than is given, and one just inside the true gap may be missed. The edges' error also passes into the formation energies of charged states, and of those with a shallow or localised carrier."], "on_the_method": {"known_error": "Twenty donors' levels were 0.15 eV from measured ones on average, but the seven deeper than 0.1 eV were 0.4 off and the worst 1.4; formation energies were 0.5 eV off for Schottky and Frenkel pairs, nearly all in halides, and a like calculation of neutral oxygen vacancies was 0.8 eV off."}}, "run_times": {"this_property": ["Our DFT code, r²SCAN single point, 2 runs (8 atoms): 8 s (36 k-points) and 12 s (168 k-points) on 4 vCPUs.", "Our DFT code, r²SCAN single point with band energies, 3 runs (8 atoms): from 12 s (36 k-points, bands at 30 k-points) to 15 s (36 k-points, bands at 108 k-points) on 4 vCPUs, summing to 40 s.", "Our DFT code, HSE06 single point with band energies (8 atoms, 48 k-points, bands at 4 k-points): 67 s on 16 vCPUs (Intel Xeon).", "Our DFT code, r²SCAN DFPT Γ-point phonons, permittivity and Born charges with their ground state (8 atoms, 60 k-points, further k-points of its own for the field's response): 36 s on 16 vCPUs (Intel Xeon).", "pydefect, finite-size charge corrections, 17 runs: 2 to 4 s each on 4 vCPUs, summing to 43 s.", "Its runs, timed or not, include those on the perfect crystal, and any on an element, but not those behind its hull of competing phases."]}}